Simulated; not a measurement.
{"formula": "CuAuSe4", "space_group": "P2_1/m", "property": "point defect", "of": {"defect": "Br on Se's site", "site": ["Se", "2e", 0.6541, 0.25, 0.0675]}, "method": {"name": "r²SCAN supercell at one k-point, searched from several starting structures in PBEsol, corrected for its size, and set against HSE06's band edges", "program": "VASP 6.6.1, with our DFT code for the band edges and the permittivity, and pydefect 0.10.1 for the correction"}, "notes": ["Br₂ is taken as no richer than at 1000 K and 1 bar, and all else is at 0 K.", "Only the nearest neighbours are listed, so longer bonds may be left out.", "The remaining notes are on the crystal's structure and ground state.", "r²SCAN puts Cu's and Ag's filled d levels too high, so such a compound's gap is typically 0.6 to 1.1 eV too narrow, and can close."], "caution": "Some of these results are doubtful; see the notes after them.", "structure": {"cell": {"a": 4.488, "b": 7.453, "c": 8.124, "beta": 93.62}, "sites": [["Cu", "2e", 0.4605, 0.25, 0.3385], ["Au", "2a", 0, 0, 0], ["Se", "2e", 0.5676, 0.25, 0.632], ["Se", "2e", 0.6541, 0.25, 0.0675], ["Se", "4f", 0.1038, 0.4995, 0.3054]], "relaxed_in": "r²SCAN", "starting_structure": "a measured one from the Crystallography Open Database"}, "values": {"host_band_gap_eV": 0.48, "stable_charges": [1, 0], "further_charges_may_be_stable": true, "transition_levels": [{"charges": "+1/0", "above_valence_band_eV": 0.47, "below_conduction_band_eV": 0.02, "kind": "shallow donor"}], "formation_energy_with_fermi_level_at_valence_band_top_eV": {"+1": 1.02, "0": 1.49}, "formation_energy_with_fermi_level_in_mid_gap_eV": 1.26, "growth_for_these_energies": {"favours_the_defect": "most", "chemical_potentials_from_elements_at_0_K_eV": {"Br": -1.08, "Se": -0.01}, "in_equilibrium_with": ["Br₂ gas at 1000 K and 1 bar", "solid AuSe from the Materials Project", "solid CuSe from our own calculations"]}}, "ground_state": {"method": "r²SCAN", "program": "our DFT code", "energy_above_hull_meV_per_atom": 0, "magnetic_order": "none"}, "notes_on_the_results": {"notes": ["Charges from +1 to −3 were calculated, in a supercell of 48 atoms whose images lie 11.0 Å apart. There, at one mean-value k-point, away from Γ, VASP relaxed 23 defect structures with PBEsol, and then, with r²SCAN, the best at each charge that the defect held. A relaxation stops, often at its first step in the second functional, once it is predicted to gain under 4 meV more in the first or 8 meV in the second, and that gain is counted. One that runs out of steps may have up to 50 meV left. The size correction (after Kumagai and Oba) uses a static permittivity of 12 to 22 by axis. Of three sites it is on the one that is lowest at a charge of +1, by 0.14 and 0.15 eV in PBEsol. Its other charges were started only there, and on another site its levels may differ.", "Aligned by the mean electrostatic potential, HSE06's valence-band top lies 0.36 eV below r²SCAN's, and its conduction-band bottom 0.02 eV above r²SCAN's, whose gap is 0.10 eV with the supercell's settings. These values leave out spin–orbit coupling, which widens the ground state's gap by 0.02 eV. Unless it is said below, a deep level stays put while those edges move, so its depth changes by that edge's shift.", "The level (+1/0) is shallow: no deeper state of its electron was found by a search that began in PBEsol, and a hydrogen-like model with a calculated band mass of 0.36 free-electron masses binds it by roughly 0.017 eV.", "At a charge of +1, it has 2 Au at 2.59 Å and 1 Cu at 2.69 Å, where Se had 1 Cu at 2.42 Å and 2 Au at 2.51 Å.", "At a charge of −1 the extra electrons spread widely from each of the search's usual starting structures that settled in PBEsol, whose conduction band lies too low. So four distorted starting structures were relaxed again at a k-point where that band lies 0.17 eV higher. None gave a settled structure with those electrons localised in the gap. A DX centre isn't ruled out.", "With the Fermi level at the valence-band top, the formation energy is 2.61 eV at a charge of −1 and 5.19 eV at −3. By these runs those charges are never stable, and in a larger cell the defect may not keep them."], "on_the_method": {"known_error": "Twenty donors' levels were 0.15 eV from measured ones on average, but the seven deeper than 0.1 eV were 0.4 off and the worst 1.4; formation energies were 0.5 eV off for Schottky and Frenkel pairs, nearly all in halides, and a like calculation of neutral oxygen vacancies was 0.8 eV off."}}, "run_times": {"this_property": ["Our DFT code, r²SCAN single point (12 atoms, 45 k-points): 13 s on 4 vCPUs (Intel Xeon).", "Our DFT code, HSE06 single point with band energies (12 atoms, 54 k-points, bands at 8 k-points): 5.4 min on 16 vCPUs (Intel Xeon).", "Our DFT code, HSE06 single point (12 atoms, 54 k-points): 2.1 min on 16 vCPUs (Intel Xeon).", "Our DFT code, r²SCAN single point with band energies (12 atoms, 72 k-points, bands at 4 k-points): 19 s on 4 vCPUs (Intel Xeon).", "Our DFT code, r²SCAN DFPT Γ-point phonons, permittivity and Born charges with their ground state (12 atoms, 160 k-points, further k-points of its own for the field's response): 6.1 min on 16 vCPUs (AMD EPYC).", "pydefect, finite-size charge corrections, 24 runs: 2 to 4 s each on 4 vCPUs, summing to 67 s.", "Its runs, timed or not, include those on the perfect crystal, and any on an element, but not those behind its hull of competing phases."]}}